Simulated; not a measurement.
{"formula": "YbNiSb", "space_group": "F-43m", "property": "a calculation that gave no result", "of": {"calculation": "relaxation and ground state"}, "method": {"name": "r²SCAN", "program": "dft"}, "structure": {"cell": {"a": 6.238}, "sites": [["Yb", "4a", 0, 0, 0], ["Ni", "4c", 0.25, 0.25, 0.25], ["Sb", "4b", 0.5, 0.5, 0.5]], "relaxed_in": null, "starting_structure": "a measured one from the Crystallography Open Database"}, "notes_on_the_results": {"notes": ["The electrons settled in another state when the bands were calculated."]}, "run_times": {"relaxation_and_ground_state": ["r²SCAN single point, 7 runs: from 7 s (3 atoms, 9×9×9 k-mesh, light settings) to 12 min (6 atoms, 720 k-points, spin-polarised) on 4 vCPUs (AMD EPYC), summing to 17 min.", "r²SCAN relaxation (3 atoms, 9×9×9 k-mesh, spin-polarised, 5 steps): 94 s on 4 vCPUs (AMD EPYC).", "r²SCAN relaxation (3 atoms, 15×15×15 k-mesh, spin-polarised, 4 steps): 60 s on 16 vCPUs (AMD EPYC).", "r²SCAN single point with band energies, 4 runs (6 atoms, 720 k-points, bands at 186 k-points, spin-polarised): 98 s to 3.6 min each on 16 vCPUs (AMD EPYC), summing to 10 min.", "Together these used 4.2 vCPU-hours."]}}